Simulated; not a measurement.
{"material": "amorphous Si₃N₄", "defect": "Pd in place of Si", "method": "These results are calculated by density functional theory, in the hybrid HSE06 unless a key names another functional. The film is modelled by 6 periodic cells, with no surface, which were chosen from 32 for a low energy, a wide gap and few dangling bonds. First learned NEP potentials quenched them from the melt at about 20 K/ps and a chosen density, with springs against gas molecules, and the learned PET-MAD-S 1.6 annealed those. r²SCAN then aged each by keeping whichever of over 100 local disturbances lowered it, and r²SCAN+rVV10 relaxed it to zero stress. Plain r²SCAN then relaxed its atoms once more. Each site is a random Si atom of a cell. The film only relaxes about the defect, and isn't melted or annealed with it, so an impurity that was there during growth may be bonded otherwise. Our plane-wave PAW DFT code relaxed each charge at fixed volume and spin, first in r²SCAN (500 eV) from distorted starts and from the neighbouring charges' structures, and then in HSE06 (450 eV) from the best of those, at Γ. Spin–orbit coupling and zero-point motion are left out. Charged cells have Kumagai and Oba's correction, and vertical levels that of Gake et al., both in our own code, with the film's dielectric constants from perturbation theory in r²SCAN, at Γ in one to three of its cells.", "known_error": "In our tests, mostly on vacancies, H and main-group guests in oxides and nitrides, a site's thermodynamic level in HSE06 moved by 0.05 eV in VASP at the same structures (root mean square), by 0.2 in a cell four times as large, and by 0.2 with 60% more starts, which moved a mean of six sites by 0.1. Most hardly moved, and a few by 1 eV or more. Those starts moved HSE06's vertical levels by 0.4 eV, and formation energies in both HSE06 and r²SCAN by 0.2, apart from two sites in Si₃N₄. Where we compared them, HSE06's gaps of such cells lay from about 1.5 eV under measured ones (SiO₂ and AlN) to about 1 over (Nb₂O₅), so whether a level near an edge is in a real film's gap isn't settled.", "check_against_measurements": "We found no measured level of an identified defect in an amorphous nitride. In HSE06, eleven vertical levels in amorphous oxides were 0.9 eV from measured absorption, photoemission and detrapping energies (root mean square), which misses our bar of 0.6, though an absorption also has the attraction that these leave out. The error in a change was 1.2 eV, against 2.1 for predicting none. HSE06's thermodynamic levels in two silicate glasses failed against redox potentials in melts: under 80% of pairs were in order, and changes were worse than predicting none. A melt compensates each charge and these cells don't, and the errors follow the defect's charge, by about 1 eV for each unit.", "definitions": "A level is the Fermi level at which two relaxed charges are equal in energy, whatever barrier lies between them. A vertical level keeps the atoms of its first charge, and has no attraction between electron and hole. Each method's edges are its own highest filled and lowest empty levels of the same cell with nothing added. They can be tail states, and they and the film's own traps can lie on the miscoordinated atoms that a fast quench leaves. U is the level at which a charge gains an electron less that at which it loses one. It is given only at sites where every carrier is on or beside the defect, and the spin on the Pd changes in both steps with no bond between anions made or broken, so its mean needn't be the difference of the mean levels. A carrier counts as spread if under about half of it lies in a sphere of 15 atoms' volume. So small a cell can't hold a shallow, hydrogen-like state. A state with no unpaired electron is spin-restricted. Each method has its own state of each charge, which is the lowest that it found, except that one with a spread carrier has to be 0.7 eV lower to count, and one with a carrier trapped elsewhere 0.5 eV. Charges that weren't tried can be lower, as the film itself can trap further carriers. A bond is any contact within 0.45 Å of the covalent radii's sum that no third atom bridges at over 80°. Formation energies have the Fermi level at the method's own valence edge, and exchange atoms with fcc Pd and Si. They leave out what the glass itself gained, where undoing the defect shows a gain. If the Pd held all the change, its formal valence would be the charge plus 4. An atom's spin or share is that in its Voronoi cell.", "charges_tried": ["+1", "0", "−1", "−2", "−3"], "charges_left_out_as_too_large_for_the_cell": ["−4"], "site": "4 of 6", "place_angstrom": [7.93, 5.56, 10.0], "bonds_of_the_Si_that_was_there_in_r2scan": "N at 1.57, N at 1.75, N at 1.89, N at 1.98 Å", "the_host_cells_atoms_by_number_of_bonds_in_r2scan": {"N": {"2": 3, "3": 56, "4": 5}, "Si": {"4": 46, "5": 2}}, "structure_before_relaxing_made_from_the_r2scan_host": {"lattice_angstrom": [[10.895, -0.11, -0.23], [-0.111, 10.593, 0.037], [-0.231, 0.037, 10.568]], "positions_angstrom": {"N1": [8.18, 4.23, 0.93], "N2": [6.52, 0.1, 9.46], "N3": [7.82, 9.2, 4.79], "N4": [3.16, 2.53, 0.58], "N5": [0.16, 4.86, 8.09], "N6": [5.73, 0.32, 6.84], "N7": [5.23, 3.56, 2.25], "N8": [5.9, 0.13, 4.06], "N9": [1.57, 10.33, 7.78], "N10": [7.11, 6.58, 0.59], "N11": [5.29, 4.15, 7.15], "N12": [2.09, 9.65, 10.44], "N13": [7.27, 9.54, 2.02], "N14": [4.32, 7.58, 6.56], "N15": [3.23, 3.65, 5.17], "N16": [2.48, 4.24, 2.72], "N17": [7.47, 2.34, 8.16], "N18": [1.25, 0.19, 2.22], "N19": [9.86, 2.35, 6.88], "N20": [9.54, 6.27, 9.98], "N21": [8.59, 1.46, 0.4], "N22": [4.88, 6.47, 9.06], "N23": [1.02, 7.09, 6.51], "N24": [9.58, 3.28, 4.01], "N25": [4.81, 5.26, 4.49], "N26": [6.9, 1.74, 2.34], "N27": [1.92, 1.7, 6.45], "N28": [6.91, 8.38, 7.76], "N29": [8.71, 10.39, 7.96], "N30": [4.51, 9.2, 8.72], "N31": [4.66, 8.19, 0.63], "N32": [4.71, 6.1, 1.79], "N33": [8.92, 7.16, 2.11], "N34": [7.29, 5.13, 8.63], "N35": [2.18, 9.92, 4.8], "N36": [9.76, 3.53, 9.56], "N37": [10.87, 2.75, 1.55], "N38": [7.17, 5.26, 3.31], "N39": [8.37, 8.78, 10.25], "N40": [5.85, 2.62, 10.38], "N41": [7.79, 4.11, 5.99], "N42": [1.22, 1.8, 4.05], "N43": [1.27, 2.48, 8.97], "N44": [5.33, 8.03, 3.6], "N45": [9.33, 7.93, 6.5], "N46": [3.6, 4.05, 9.38], "N47": [-0.28, 8.82, 8.97], "N48": [2.66, 8.55, 2.48], "N49": [1.31, 4.8, 0.21], "N50": [10.42, 10.21, 5.78], "N51": [2.99, 6.85, 4.39], "N52": [9.47, 0.51, 3.03], "N53": [5.72, 2.46, 4.88], "N54": [2.82, 5.52, 7.28], "N55": [0.02, 5.5, 2.73], "N56": [2.38, 7.81, 8.79], "N57": [3.78, 1.49, 3.0], "N58": [8.13, 1.24, 5.53], "N59": [3.88, 1.31, 8.79], "N60": [9.49, 5.95, 4.81], "N61": [0.95, 4.51, 5.32], "N62": [0.29, 7.95, 4.06], "N63": [0.25, 8.2, 1.18], "N64": [6.75, 6.78, 5.57], "Si65": [7.53, 9.54, 8.91], "Si66": [2.08, 3.61, 10.06], "Si67": [6.29, 0.96, 5.51], "Si68": [5.5, 5.11, 2.94], "Si69": [5.27, 7.87, 7.98], "Si70": [10.62, 7.15, 2.35], "Si71": [8.03, 5.71, 1.96], "Si72": [4.94, 7.01, 5.02], "Si73": [5.34, 6.65, 0.23], "Si74": [1.35, 0.1, 6.06], "Si75": [7.65, 8.09, 6.18], "Si76": [7.79, 5.53, 4.99], "Si77": [4.2, 5.05, 8.19], "Si78": [5.13, 0.16, 8.33], "Si79": [10.46, 7.28, 5.35], "Si80": [6.63, 3.06, 1.33], "Si81": [-0.21, 3.17, 8.38], "Si82": [4.85, 3.74, 5.55], "Si83": [8.1, 0.59, 1.91], "Si84": [1.75, 2.88, 5.28], "Si85": [2.38, 0.58, 3.5], "Si86": [2.02, 8.28, 4.08], "Si87": [7.11, 1.65, 9.69], "Si88": [3.44, 8.7, 9.91], "Si89": [10.62, 5.05, 9.49], "Si90": [6.99, 3.97, 7.55], "Si91": [8.9, 2.9, 5.45], "Si92": [9.89, 9.35, 7.28], "Si93": [9.53, 2.9, 0.5], "Si94": [7.91, 8.21, 1.15], "Si95": [9.12, -0.08, 4.68], "Si96": [0.98, 4.37, 1.87], "Si97": [1.35, 9.15, 8.96], "Si98": [4.19, 7.75, 2.26], "Si99": [2.68, 7.22, 7.19], "Si100": [3.54, 2.98, 2.14], "Si101": [11.0, 1.32, 2.58], "Si102": [2.93, 5.1, 4.26], "Si103": [5.48, 1.63, 3.37], "Si104": [6.51, 9.3, 3.63], "Si105": [1.56, 9.36, 1.39], "Si106": [1.18, 5.39, 6.84], "Si107": [2.27, 1.35, 8.1], "Si108": [10.42, 4.69, 4.07], "Si109": [8.53, 1.32, 7.27], "Si110": [9.9, 7.98, 10.1], "Si111": [4.21, 2.55, 9.93], "Pd112": [7.93, 5.56, 10.0]}}, "gap_in_hse06_ev": 4.14, "gap_in_r2scan_ev": 3.26, "levels": [{"charges": "+1/0", "above_valence_edge_in_hse06_ev": 0.39, "below_conduction_edge_in_hse06_ev": 3.75, "above_valence_edge_in_r2scan_ev": -0.13}, {"charges": "0/−1", "above_valence_edge_in_hse06_ev": 1.12, "below_conduction_edge_in_hse06_ev": 3.02, "above_valence_edge_in_r2scan_ev": 0.57}, {"charges": "−1/−2", "above_valence_edge_in_hse06_ev": 2.51, "below_conduction_edge_in_hse06_ev": 1.63, "above_valence_edge_in_r2scan_ev": 1.83, "notes_on_hse06": ["Here the spin changes on the atoms beside the Pd, and hardly on the Pd itself."]}, {"charges": "−2/−3", "above_valence_edge_in_hse06_ev": 2.41, "below_conduction_edge_in_hse06_ev": 1.73, "above_valence_edge_in_r2scan_ev": 1.93}, {"charges": "−1/−3", "above_valence_edge_in_hse06_ev": 2.46, "below_conduction_edge_in_hse06_ev": 1.68, "above_valence_edge_in_r2scan_ev": 1.88}], "vertical_levels": [{"from_charge": "+1", "to_charge": "0", "above_valence_edge_in_hse06_ev": 1.35, "below_conduction_edge_in_hse06_ev": 2.79}, {"from_charge": "0", "to_charge": "−1", "above_valence_edge_in_hse06_ev": 2.06, "below_conduction_edge_in_hse06_ev": 2.07}, {"from_charge": "−1", "to_charge": "0", "above_valence_edge_in_hse06_ev": 0.18, "below_conduction_edge_in_hse06_ev": 3.96}, {"from_charge": "−1", "to_charge": "−2", "above_valence_edge_in_hse06_ev": 3.44, "below_conduction_edge_in_hse06_ev": 0.7}, {"from_charge": "−2", "to_charge": "−1", "above_valence_edge_in_hse06_ev": 0.5, "below_conduction_edge_in_hse06_ev": 3.64}, {"from_charge": "−2", "to_charge": "−3", "above_valence_edge_in_hse06_ev": 3.07, "below_conduction_edge_in_hse06_ev": 1.07}, {"from_charge": "−3", "to_charge": "−2", "above_valence_edge_in_hse06_ev": 1.79, "below_conduction_edge_in_hse06_ev": 2.35}], "states_in_hse06": [{"charge": "+1", "unpaired_electrons": 1, "carriers": "on or beside the defect", "lowest_of_the_charges_tried_at_fermi_levels": "below 0.39 eV", "formation_energy_in_r2scan_ev": 4.72, "correction_included_in_hse06_ev": 0.35, "bonds_of_the_added_Pd": "N at 1.94, N at 2.33, Si at 2.33, N at 2.44 Å", "new_bonds_between_anions": ["N20–N34 at 1.23 Å"], "atoms_with_most_spin": [{"atom": "N34", "spin": 0.67, "from_the_added_atom_angstrom": 1.9, "bonds": "N at 1.23, Pd at 1.94 Å"}, {"atom": "Pd112", "spin": 0.1}], "other_minima": [{"uncorrected_energy_over_this_in_hse06_ev": 0.27, "unpaired_electrons": 1, "carriers": "some trapped elsewhere in the film"}, {"uncorrected_energy_over_this_in_hse06_ev": 0.31, "unpaired_electrons": 3, "carriers": "some trapped elsewhere in the film"}, {"uncorrected_energy_over_this_in_hse06_ev": 0.68, "unpaired_electrons": 1}, {"uncorrected_energy_over_this_in_hse06_ev": 0.69, "unpaired_electrons": 3}], "unpaired_electrons_tried_in_either_method": [1, 3, 5], "starts": {"HSE06": 6, "r²SCAN": 24}, "largest_force_ev_per_angstrom": 0.041, "relaxed_positions_of_atoms_that_moved_over_0.15_angstrom": {"N1": [8.12, 4.06, 1.09], "N10": [6.97, 6.68, 0.71], "N20": [9.7, 6.45, 9.57], "N22": [5.05, 6.35, 9.06], "N33": [8.99, 7.05, 1.91], "N34": [8.75, 6.26, 8.81], "N47": [-0.26, 8.98, 8.97], "Si71": [7.96, 5.67, 1.8], "Si110": [9.94, 8.22, 10.13], "Pd112": [7.12, 5.33, 9.31]}}, {"charge": "0", "unpaired_electrons": 2, "carriers": "on or beside the defect", "lowest_of_the_charges_tried_at_fermi_levels": "above 0.39 eV and below 1.12 eV", "formation_energy_in_r2scan_ev": 4.6, "bonds_of_the_added_Pd": "N at 1.82, N at 2.03, N at 2.14, N at 2.21 Å", "atoms_with_most_spin": [{"atom": "N34", "spin": 1.41, "from_the_added_atom_angstrom": 1.8, "bonds": "Si at 1.73, Pd at 1.82 Å"}, {"atom": "Pd112", "spin": 0.33}], "other_minima": [{"uncorrected_energy_over_this_in_hse06_ev": 0.17, "unpaired_electrons": 0}, {"uncorrected_energy_over_this_in_hse06_ev": 0.54, "unpaired_electrons": 0}], "unpaired_electrons_tried_in_either_method": [0, 2, 4], "starts": {"HSE06": 3, "r²SCAN": 26}, "largest_force_ev_per_angstrom": 0.036, "relaxed_positions_of_atoms_that_moved_over_0.15_angstrom": {"N1": [8.14, 4.04, 1.14], "N6": [5.89, 0.22, 6.9], "N10": [6.94, 6.7, 0.77], "N20": [9.76, 6.39, 9.91], "N34": [7.65, 5.19, 8.33], "N39": [8.33, 8.63, 10.14], "N47": [-0.26, 8.99, 8.98], "Si71": [7.97, 5.66, 1.77], "Si90": [6.99, 3.87, 7.41], "Si110": [10.04, 8.04, 10.11], "Pd112": [7.99, 6.83, 9.03]}}, {"charge": "−1", "unpaired_electrons": 1, "carriers": "on or beside the defect", "lowest_of_the_charges_tried_at_fermi_levels": "above 1.12 eV and below 2.46 eV", "formation_energy_in_r2scan_ev": 5.17, "correction_included_in_hse06_ev": 0.06, "bonds_of_the_added_Pd": "N at 1.84, N at 2.12, N at 2.13, N at 2.38 Å", "atoms_with_most_spin": [{"atom": "N34", "spin": 0.75, "from_the_added_atom_angstrom": 1.8, "bonds": "Si at 1.71, Pd at 1.84 Å"}, {"atom": "Pd112", "spin": 0.13}], "other_minima": [{"uncorrected_energy_over_this_in_hse06_ev": 0.78, "unpaired_electrons": 3}], "unpaired_electrons_tried_in_either_method": [1, 3], "starts": {"HSE06": 2, "r²SCAN": 29}, "largest_force_ev_per_angstrom": 0.008, "relaxed_positions_of_atoms_that_moved_over_0.15_angstrom": {"N1": [8.14, 4.05, 1.16], "N10": [6.97, 6.76, 0.77], "N22": [5.13, 6.38, 9.08], "N34": [8.01, 5.27, 7.93], "N41": [7.7, 4.0, 5.74], "Si71": [7.99, 5.69, 1.79], "Si90": [7.09, 3.94, 7.37], "Pd112": [7.47, 6.1, 9.48]}}, {"charge": "−2", "unpaired_electrons": 0, "carriers": "on or beside the defect", "formation_energy_in_r2scan_ev": 7.0, "correction_included_in_hse06_ev": 0.43, "bonds_of_the_added_Pd": "N at 1.92, N at 2.15, N at 2.34, N at 2.42 Å", "other_minima": [{"uncorrected_energy_over_this_in_hse06_ev": 0.09, "unpaired_electrons": 0}, {"uncorrected_energy_over_this_in_hse06_ev": 0.14, "unpaired_electrons": 2}], "unpaired_electrons_tried_in_either_method": [0, 2], "starts": {"HSE06": 3, "r²SCAN": 18}, "largest_force_ev_per_angstrom": 0.036, "relaxed_positions_of_atoms_that_moved_over_0.15_angstrom": {"N1": [8.15, 4.09, 1.13], "N3": [8.02, 9.15, 4.54], "N6": [5.86, 0.26, 6.92], "N10": [6.95, 6.73, 0.73], "N20": [9.75, 6.39, 9.86], "N28": [6.9, 8.2, 8.06], "N31": [4.52, 8.16, 0.71], "N34": [7.74, 5.53, 7.91], "N41": [7.73, 3.99, 5.73], "N45": [9.27, 7.81, 6.63], "N47": [-0.3, 8.98, 8.96], "N64": [6.84, 6.65, 5.68], "Si71": [7.95, 5.75, 1.8], "Si72": [5.17, 6.99, 5.12], "Si75": [7.76, 7.06, 7.09], "Si76": [7.81, 5.5, 4.84], "Si90": [7.08, 4.06, 7.33], "Si98": [4.12, 7.7, 2.4], "Pd112": [7.83, 5.06, 9.76]}}, {"charge": "−3", "unpaired_electrons": 1, "carriers": "on or beside the defect", "lowest_of_the_charges_tried_at_fermi_levels": "above 2.46 eV", "formation_energy_in_r2scan_ev": 8.93, "correction_included_in_hse06_ev": 1.26, "bonds_of_the_added_Pd": "N at 2.00, N at 2.19, N at 2.47, N at 2.53 Å", "atoms_with_most_spin": [{"atom": "Pd112", "spin": 0.66}], "unpaired_electrons_tried_in_either_method": [1, 3], "starts": {"HSE06": 1, "r²SCAN": 20}, "largest_force_ev_per_angstrom": 0.034, "relaxed_positions_of_atoms_that_moved_over_0.15_angstrom": {"N1": [8.14, 4.05, 1.18], "N3": [8.01, 9.17, 4.53], "N10": [6.91, 6.78, 0.77], "N20": [9.83, 6.41, 9.86], "N28": [6.89, 8.21, 8.05], "N31": [4.47, 8.14, 0.73], "N32": [4.57, 6.04, 1.84], "N34": [7.75, 5.55, 7.87], "N41": [7.72, 3.99, 5.74], "N45": [9.28, 7.82, 6.62], "N47": [-0.3, 9.01, 8.96], "N48": [2.64, 8.69, 2.53], "N51": [2.89, 6.84, 4.18], "N64": [6.86, 6.68, 5.64], "Si71": [7.94, 5.74, 1.76], "Si72": [5.22, 7.0, 5.12], "Si75": [7.77, 7.05, 7.09], "Si76": [7.81, 5.49, 4.83], "Si90": [7.1, 4.1, 7.36], "Si98": [4.07, 7.67, 2.44], "Pd112": [7.74, 5.1, 9.82]}}]}